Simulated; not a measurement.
{"title": "Diffusion of Pt through OsAl, by Al vacancies", "series": ["Guests in OsAl, on the Al site", "Pt in intermetallic compounds, on a host atom's site"], "method": "Plane-wave PAW DFT in our DFT code, in a neutral periodic cell of the ideal crystal, of fixed size, at 0 K, with no zero-point energy or spin–orbit coupling. The learned potentials PET-MAD-S 1.6 and PET-OMat-S 1.0 proposed starting structures, and give none of the values. r²SCAN relaxed them with quicker settings: a 2×2×2 k-mesh, a smearing of 0.2 eV, coarser grids, larger cores for a host's late metals, and plane waves that fade out around 390 eV. r²SCAN's energies are single points at those structures, on a 5×5×5 mesh (interpolated from a coarser one) with that cutoff at 570 eV and a search for lower electronic and magnetic states, and are extrapolated from a smearing of 0.1 eV to none. PBEsol, RPBE and optB86b-vdW gave single points on the coarse mesh, with spin only where r²SCAN has moments and with those structures stretched to each one's own lattice, and take r²SCAN's correction for the mesh.", "search": "As the barrier was high, each potential led a search of its own. In the one that is kept, the potential found 13 forms and tried 63 paths between them. Over both, r²SCAN made 42 relaxations, screened the saddles that could matter by single points, and made 18 climbing-image elastic bands, from bent starts. No saddle's vibrations were calculated. The search allows one vacancy, within 5.4 Å of the guest, and at most one host atom on a wrong site, so it leaves out clusters of vacancies. This is diffusion through the perfect lattice, while in a real film grain boundaries are often much faster.", "definitions": "The migration barrier is the highest saddle of the lowest path found on which the guest can travel without end, over the defect's lowest form. The pair has to travel as a whole, so the vacancy must also get round the guest, or leave it and come back. A binding energy is positive where the two attract. The activation energies are the highest saddle over the lone guest on its site, with and without the cost of making the vacancy, and hold at low temperature while few guests are paired. But where a vacancy costs less than the binding energy, most guests on these sites are paired in equilibrium, so the one with equilibrium vacancies counts from the pair, and equals the migration barrier. Clusters aren't allowed for. A guest that prefers another sort of site has to pay that difference too. A removed host atom goes to a reservoir at either of two limits. Each is where the host meets that pure element (hexagonal close-packed Os; face-centred cubic Al) or, if that comes first, where the other element's vacancies cost nothing. Each method has its own limits, which are named as in r²SCAN. These are outer bounds, which ignore antisites, the host's other compounds and any that the guest would form. A relaxation volume is by how much the defect would swell a free crystal, and directions are on the conventional cell's three axes.", "known_errors": "Against measurements, the main method's activation energies with equilibrium vacancies, taken at a pure element's chemical potential or midway between the two and not at these records' narrower limits, were 51% off on average (2.25 eV, and at worst 101% too high, for Mo in MoSi₂) for 10 cases in TiC, ZrC, NbC, NiAl, MoSi₂, TiSi₂, CoSi₂ and TiN, and 9 were too high. That misses our mark for the values. The other functionals erred alike. The cell's size and the search's limits explain a part. The rest, which wasn't tested, is probably that real samples are off stoichiometry, and diffuse by clusters of defects or along boundaries. So diffusion in a real film may be many decades faster. The barrier wasn't checked apart from the other terms. In tests, a final mesh 1.6 times as dense moved 9 barriers by 0.01 eV on average (0.4% of their size, and 0.03 eV at most), and 21 vacancies' formation energies by 0.03 eV on average (1.4% of their size, and 0.13 eV at most). Cells of twice the size moved 14 barriers by 0.09 eV on average (3.0% of their size, and 0.39 eV at most), and 12 vacancies' formation energies by 0.07 eV on average (2.3% of their size, and 0.29 eV at most). VASP in our DFT code's place moved 7 barriers by 0.01 eV on average (0.3% of their size, and 0.02 eV at most), and 4 vacancies' formation energies by 0.01 eV on average (0.3% of their size, and 0.02 eV at most). The search can miss a lower path or form. Of 53 routes that a test searched again, twice as hard and with other potentials, 4 ended with a saddle or a resting form over 0.1 eV lower, and 2 with one that much higher, by up to 23% of the barrier. Binding energies are less sure in proportion. The denser mesh moved 7 of them by 0.03 eV on average (9% of their size, and 0.06 eV at most), and the larger cells moved 10 by 0.04 eV (10%, and 0.14 eV at most).", "doubts": ["Some of these results are doubtful; see the notes after them."], "host": {"name": "OsAl", "structure": "CsCl type", "space_group": "Pm-3m (221)", "r²SCAN lattice constants, Å": [2.998, 2.998, 2.998], "r²SCAN bulk modulus, GPa": 253, "supercell": "108 sites, at least 12.72 Å from their images", "formation energy, eV per atom": {"r²SCAN": -0.44, "PBEsol": -0.35, "RPBE": -0.36, "optB86b-vdW": -0.37}, "r²SCAN mean Bader charges, e": {"Os": -2.29, "Al": 2.29}, "r²SCAN chemical potentials, in eV from the pure elements'": {"Os-rich": {"Os": 0.0, "Al": -0.89}, "Al-rich": {"Os": -0.89, "Al": 0.0}}}, "values": {"migration barrier, eV": {"r²SCAN": 4.34, "PBEsol": 4.31, "RPBE": 3.95, "optB86b-vdW": 4.03}, "vacancy's formation energy, eV": {"against pure Al": {"r²SCAN": 3.09, "PBEsol": 3.01, "RPBE": 2.78, "optB86b-vdW": 2.98}, "Os-rich": {"r²SCAN": 2.2, "PBEsol": 2.31, "RPBE": 2.06, "optB86b-vdW": 2.25}, "Al-rich": {"r²SCAN": 3.09, "PBEsol": 3.01, "RPBE": 2.78, "optB86b-vdW": 2.98}}, "activation energy with equilibrium vacancies, eV": {"Os-rich": {"r²SCAN": 5.88, "PBEsol": 5.94, "RPBE": 5.37, "optB86b-vdW": 5.61}, "Al-rich": {"r²SCAN": 6.77, "PBEsol": 6.65, "RPBE": 6.1, "optB86b-vdW": 6.34}}, "the lone vacancy": "It rebuilds itself, which gains 1.41 eV in r²SCAN with the quicker settings. Empty or shared site: Os. An atom of Os stands on a site of Al.", "binding energy of the lowest pair, eV": {"r²SCAN": 0.66, "PBEsol": 0.68, "RPBE": 0.63, "optB86b-vdW": 0.67}, "activation energy at a fixed concentration of vacancies, eV": {"r²SCAN": 3.68, "PBEsol": 3.63, "RPBE": 3.32, "optB86b-vdW": 3.36}, "the path's highest hop that moves the guest": {"note": "Only converged hops that the travel needs count here, and not any that merely lead to its start, so the printed path can have a higher one.", "in which": "the guest moves 2.33 Å", "its top over the lowest pair, eV": {"r²SCAN": 1.67, "PBEsol": 1.68, "RPBE": 1.47, "optB86b-vdW": 1.52}}, "directions": "That barrier is for travel in all three dimensions.", "agreement": "r²SCAN, PBEsol, RPBE and optB86b-vdW put the migration barrier from 3.95 to 4.34 eV, a spread of 9% of r²SCAN's value."}, "rates": {"about": "Each is log₁₀ of a rate in s⁻¹, as ν exp(−E/kT) with that functional's energy. ν is 3.8 THz, the frequency in a sine-shaped well of the limiting hop's r²SCAN height, length and mass. That leaves out the entropy and the number of equivalent hops, which can add two or more decades, and an error of 0.1 eV is 0.75 decades at 400 °C.", "one pair's passages over the highest saddle": {"100 °C": {"r²SCAN": -46.1, "PBEsol": -45.6, "RPBE": -40.7, "optB86b-vdW": -41.9}, "400 °C": {"r²SCAN": -20.0, "PBEsol": -19.7, "RPBE": -17.0, "optB86b-vdW": -17.6}, "800 °C": {"r²SCAN": -7.8, "PBEsol": -7.7, "RPBE": -6.0, "optB86b-vdW": -6.4}}}, "the lowest form, in r²SCAN": {"form": "The guest is on a site of Al, 0.3 Å from its centre. Empty or shared site: Os (2.3 Å from the guest). An atom of Os (2.6 Å from the guest) stands on a site of Al.", "guest's nearest atoms' distances, Å": {"Os": [2.59, 2.59, 2.61, 2.61, 2.66, 2.7, 2.7, 2.78], "Al": [2.81, 2.82, 3.21, 3.22, 3.24]}, "guest's Bader charge, e": -0.63, "guest's Bader volume, Å³": 17.3, "guest's moment, μB": 0.0, "relaxation volume, Å³": 0.5, "atoms around the guest (x y z from it, Å)": "Os 1.37 -1.34 1.75; Os -1.75 -1.34 -1.37; Os 1.35 1.78 -1.35; Os -0.02 -2.61 0.02; Os -1.65 -1.30 1.64; Os 1.32 1.67 1.65; Os -1.65 1.67 -1.33; Os -1.60 1.61 1.60; Al -0.14 0.19 -2.80; Al 2.81 0.20 0.14; Al -0.16 0.20 3.20; Al -3.21 0.20 0.16; Al -0.18 3.23 0.17"}, "the highest saddle, in r²SCAN": {"on a hop in which": "an atom of Os moves 2.73 Å", "guest's nearest atoms' distances, Å": {"Al": [2.57, 2.57, 2.65, 2.65, 2.65, 2.65], "Os": [2.7, 2.96, 2.96, 2.96, 2.96, 3.07, 3.09]}, "guest's Bader charge, e": -1.63, "guest's Bader volume, Å³": 21.5, "guest's moment, μB": 0.0, "relaxation volume, Å³": 6.5, "atoms around the guest (x y z from it, Å)": "Al -1.45 1.56 1.44; Al -1.45 -1.56 1.44; Al 1.51 1.55 1.53; Al 1.51 -1.55 1.53; Al -1.53 -1.54 -1.52; Al -1.53 1.54 -1.52; Os 1.92 0.00 -1.89; Os -2.96 0.00 -0.04; Os 0.04 0.00 2.96; Os 0.13 2.96 -0.13; Os 0.13 -2.96 -0.13; Os -0.14 0.00 -3.07; Os 3.08 0.00 0.18"}, "path": {"about": "Energies here are r²SCAN's with the quicker settings, over form A, which is the lowest with the final ones. These hops can be repeated without end, and each round advances the guest by 1.73 Å along [1 -1 1] on average.", "forms": {"A": {"energy, eV": 0.0, "form": "The guest is on a site of Al, 0.3 Å from its centre. Empty or shared site: Os (2.3 Å from the guest). An atom of Os (2.6 Å from the guest) stands on a site of Al."}, "B": {"energy, eV": 0.19, "form": "The guest is on a site of Os, 0.04 Å from its centre. Empty or shared site: Al (2.6 Å from the guest). An atom of Os (2.7 Å from the guest) stands on a site of Al."}, "C": {"energy, eV": 0.51, "form": "The guest is on a site of Os, 0.06 Å from its centre. Empty or shared site: Al (2.6 Å from the guest). An atom of Os (2.8 Å from the guest) stands on a site of Al."}, "D": {"energy, eV": 0.37, "form": "The guest is on a site of Al, 0.23 Å from its centre. Empty or shared site: Os (2.4 Å from the guest). An atom of Os (3.9 Å from the guest) stands on a site of Al."}, "E": {"energy, eV": 1.99, "form": "The guest is on a site of Al, 0.06 Å from its centre. Empty site: Al (4.2 Å from the guest)."}}, "hops": [{"from": "A", "to": "B", "in which": "the guest moves 2.28 Å", "top, eV": 1.94}, {"from": "B", "to": "C", "in which": "an atom of Al moves 3.04 Å", "top, eV": 3.07}, {"from": "C", "to": "D", "in which": "the guest moves 2.33 Å", "top, eV": 1.67}, {"from": "D", "to": "E", "in which": "an atom of Os moves 2.21 Å", "top, eV": 2.43}, {"from": "E", "to": "D", "in which": "an atom of Os moves 2.21 Å", "top, eV": 2.43}, {"from": "D", "to": "C", "in which": "the guest moves 2.33 Å", "top, eV": 1.67}, {"from": "C", "to": "B", "in which": "an atom of Al moves 3.04 Å", "top, eV": 3.07}, {"from": "B", "to": "B", "in which": "an atom of Os moves 2.73 Å", "top, eV": 4.37}, {"from": "B", "to": "A", "in which": "the guest moves 2.28 Å", "top, eV": 1.94}]}, "notes_on_the_results": {"doubts": ["With the quicker settings r²SCAN also found a structure 0.50 eV under the lowest pair, in which two or more host atoms are on wrong sites. It isn't counted.", "A host atom's hop limits the path, and atoms can take wrong sites well under its top. Cycles with two host atoms on wrong sites weren't tried, so the barrier is an upper bound."]}, "run_times": ["r²SCAN relaxation of the perfect supercell, in our DFT code (108 atoms): 31 s on 16 vCPUs (AMD EPYC).", "r²SCAN single points at the full cutoff, on the fine mesh with a search for lower electronic states, and on the coarse mesh, in our DFT code, 7 runs (107 to 108 atoms): 37 to 55 s each on one H100.", "single points in PBEsol, RPBE, optB86b-vdW, in our DFT code, 4 runs (107 to 108 atoms): 10 to 28 s each on one H100.", "relaxations of a reference crystal or molecule in each functional, in our DFT code, 8 runs (1 to 2 atoms): 6 to 20 s each on 8 vCPUs (AMD EPYC).", "a search for forms and paths with the learned potential PET-MAD-S 1.6, which only proposes structures (107 atoms): 719 s on 8 vCPUs (AMD EPYC).", "a stretch of the search for the lowest path, which is many r²SCAN relaxations and elastic bands, in our DFT code, 2 runs (107 atoms): 158 to 194 s each on one H100.", "a search for forms and paths with the learned potential PET-OMat-S 1.0, which only proposes structures (107 atoms): 675 s on 8 vCPUs (AMD EPYC).", "a search for single sites' forms with the learned potential PET-MAD-S 1.6, which only proposes structures, 2 runs (107 to 108 atoms): 72 to 162 s each on 4 vCPUs (AMD EPYC, Intel Xeon).", "r²SCAN relaxations of one site, in our DFT code, 2 runs (107 to 108 atoms): 36 to 82 s each on 8 vCPUs (AMD EPYC, AMD EPYC 9755)."]}